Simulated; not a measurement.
{"formula": "BiVO4", "space_group": "I4_1/a", "property": "point defect", "of": {"defect": "interstitial H"}, "method": {"name": "DD-RSH-CAM supercell at one k-point, with the atoms held where r²SCAN left them after a search in PBEsol, and corrected for its size", "program": "Our DFT code for the hybrid's energies, with VASP 6.6.1 for the search and the defect's orbitals, our DFT code for the band gap and the permittivities, and pydefect 0.10.1 for the correction", "known_error": "This sort of defect wasn't checked systematically, but donors' levels deeper than 0.1 eV were 0.4 eV from measured ones on average, and anion vacancies' 0.2 eV. Those checks against measurement, and any on this hybrid's levels in the notes, took its energies from VASP, and weren't repeated with our DFT code's, which are used here."}, "notes": ["Charges from +1 to −1 were calculated, in a supercell of 60 atoms whose images lie 10.0 Å apart. There, at one mean-value k-point, away from Γ, VASP relaxed ten defect structures with PBEsol, and then, with r²SCAN, the best at each charge that the defect held. A relaxation stops, often at its first step in the second functional, once it is predicted to gain under 4 meV more in the first or 8 meV in the second, and that gain is counted. One that runs out of steps may have up to 50 meV left. The size correction (after Kumagai and Oba) uses a static permittivity of 67 to 90 by axis.", "Only its likeliest places were calculated, so a lower one may have been missed. Only the nearest neighbours are listed, so longer bonds may be left out.", "The remaining notes are on the crystal's structure and ground state.", "With spin–orbit coupling a gap in r²SCAN is usually too narrow, so it needn't be nearer the real one than the gap without."], "caution": "Some of these results are doubtful; see the notes after them.", "structure": {"origin_choice": 2, "cell": {"a": 5.121, "c": 11.621}, "sites": [["Bi", "4a", 0, 0.25, 0.125], ["V", "4b", 0, 0.25, 0.625], ["O", "16f", 0.1391, 0.0011, 0.7037]], "relaxed_in": "r²SCAN", "starting_structure": "a measured one from the Crystallography Open Database"}, "values": {"host_band_gap_eV": 3.9, "stable_charges": [1, 0], "transition_levels": [{"charges": "+1/0", "above_valence_band_eV": 1.85, "below_conduction_band_eV": 2.05}]}, "ground_state": {"method": "r²SCAN", "program": "our DFT code", "energy_above_hull_meV_per_atom": 0, "magnetic_order": "none"}, "notes_on_the_results": {"notes": ["VASP then ran DD-RSH-CAM on three of the defect's structures and on the perfect cell, with the atoms held. Those are the states that were stable in r²SCAN or might become so, and the hybrid hasn't tested any other charge. The valence-band top is the perfect cell's highest level, moved by r²SCAN's step from its k-point to the true top, and the gap of 3.9 eV is DD-RSH-CAM's by our DFT code. These values leave out spin–orbit coupling, which narrows the ground state's gap by 0.14 eV. DD-RSH-CAM's share of exact exchange falls from 100% at short range to 16% at long range, which is the inverse of the crystal's electronic permittivity, and is half way between at 0.4 Å. Where a band edge is made of d levels whose shell isn't full, DD-RSH-CAM's gap can be far too wide: by 1 to 3 eV in the monoxides from MnO to NiO (Liu et al., 2020, J. Phys.: Condens. Matter 32, 015502). In our tests it is 0.7 eV too wide in TiO₂, whose shell is empty, and in LiCoO₂, whose cobalt has no moment, it is 6.5 eV where HSE06 gives 4.2. Our DFT code then ran each of VASP's DD-RSH-CAM supercells again, with its own PAW files, starting from VASP's spins, and sought no other spin. The hybrid's energies and forces, the potentials for its size corrections and the perfect cell's levels are all our DFT code's. VASP's runs give only the shapes and heights of the defect's orbitals, which decide whether a state counts, and the atoms' shares of the spin.", "As the Fermi level rises through the gap, the defect's charge goes from +1 to 0. (+1/0) lies 1.85 eV above the valence-band top and 2.05 eV below the conduction-band bottom. No negative state was found to be stable in the gap.", "Counting from the valence-band top, the study from r²SCAN's energies, in HSE06's gap of 3.3 eV, has (+1/0) at 2.43 eV. That puts (+1/0) 0.86 eV below HSE06's conduction-band bottom.", "At a charge of +1, it has 1 O at 1.04 Å. At a charge of 0, with one unpaired electron and 90% of the atoms' spin on one V, it has 1 O at 1.00 Å.", "At a charge of +1, DD-RSH-CAM leaves a force of 1.0 eV/Å, net of any in the perfect cell, on an atom, so that state might gain up to some tenths of an eV by relaxing.", "The remaining notes are on the crystal's structure and ground state.", "The crystal's relaxation began in space group C2/c with 12 atoms in the primitive cell, and ended within 0.03 Å of the higher symmetry of space group I4_1/a.", "Without spin–orbit coupling, a wide gap in r²SCAN of an oxide of Bi is typically within about 10% of the measured edge of absorption."]}, "run_times": {"this_property": ["Our DFT code, r²SCAN DFPT permittivity and Born charges with their ground state (12 atoms, 128 k-points, further k-points of its own for the field's response): 12 s on 16 vCPUs (AMD EPYC).", "Our DFT code, RPA@r²SCAN dielectric matrix at one q-point with its ground state (12 atoms, 9 k-points, 636 empty bands, 150 eV screening cutoff): 10 s on 16 vCPUs (AMD EPYC).", "Our DFT code, DD-RSH-CAM single point (12 atoms, 75 k-points): 40 s on 16 vCPUs (AMD EPYC).", "Our DFT code, DD-RSH-CAM's screened stand-in single point with band energies (12 atoms, 75 k-points, bands at 5 k-points): 59 s on 16 vCPUs (AMD EPYC).", "Our DFT code, r²SCAN single point (12 atoms, 75 k-points): 6 s on 4 vCPUs (AMD EPYC).", "Our DFT code, HSE06 single point with band energies (12 atoms, 75 k-points, bands at 5 k-points): 73 s on 16 vCPUs (AMD EPYC).", "Our DFT code, r²SCAN single point with band energies (12 atoms, 128 k-points, bands at 4 k-points): 7 s on 4 vCPUs (AMD EPYC).", "Our DFT code, r²SCAN DFPT Γ-point phonons, permittivity and Born charges with their ground state (12 atoms, 128 k-points, further k-points of its own for the field's response): 29 s on 16 vCPUs (AMD EPYC).", "Our DFT code, r²SCAN DFPT Γ-point phonons with their ground state (12 atoms, 432 k-points): 52 s on 16 vCPUs (Intel Xeon).", "pydefect, finite-size charge corrections, 14 runs: 2 to 4 s each on 4 vCPUs, summing to 33 s.", "Our DFT code, DD-RSH-CAM single point of a supercell, 4 runs (1 k-point): from 7.8 min (61 atoms, spin-polarised) to 8.8 min (60 atoms) on 4 vCPUs (Intel Xeon), summing to 34 min.", "Its runs, timed or not, include those on the perfect crystal, and the semilocal search for the defect's structures."]}}